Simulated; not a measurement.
{"material": "I4/mmm In(101) on P6₃/mmc Cr₂AlC(0001)", "family": "joints between two conductors", "design": {"substrate": "Cr2AlC", "film": "In", "fit": 1}, "method": "One abrupt interface between two stoichiometric slabs in vacuum, at 0 K, with the film strained to the substrate. Indices are on the axes of each space group's standard setting. Each crystal was relaxed beforehand in r²SCAN+rVV10 in VASP. The learned potential PET-MAD ranked its faces and endings, and with D3 chose the arrangement, and but for magnetic metals and some other magnets set the film's thinning and inner displacements and each slab's far face, which DFT holds as they are. r²SCAN+rVV10 in our DFT code (PAW, 480 eV, dipole correction) relaxed up to 6 Å on each side of the interface, and the same atoms of each slab alone, for up to three pairs of endings. The values are those of the pair with the highest work of separation less the cost of its two cuts, which is the potential's less what the bare slabs gain in DFT.", "check_against_measurements": {"summary": "The works were compared with published values for 30 pairs. The 6 pairs of solid elements, whose values rest on estimated surface energies, were 0.27 J/m² off (root mean square), but the 24 of a metal on a carbide, nitride or boride, mostly measured as liquid drops and then raised by 28% (the median by which the solid metals' calculated surface energies exceed their liquids' measured surface tensions), were 1.3 J/m² too high on average, and their differences hardly beat predicting none (1.15 against 1.26 J/m²). The work functions of 41 faces, nearly all of elements, were 0.31 eV off, and 0.11 eV too low on average. Works between other compounds, and the distance, are unchecked. About a fifth of the library was added after this comparison: most of its magnets, ordered alloys and semimetals, every crystal of over 24 atoms, and those with Pr, Nd or a noble gas.", "properties": {"work of separation": {"bar": "missed, with an error in a change of 1.18 J/m², against a bar of 0.45 and 1.44 for predicting no change", "least_change_taken_as_resolved": "1.45 J/m²"}, "contact potential": {"bar": "missed, with an error in a change of 0.41 eV, against a bar of 0.30 and 0.82 for predicting no change", "least_change_taken_as_resolved": "0.45 eV"}}}, "warnings": ["Cr₂AlC is taken to have no magnetic order, and so has no spin here, whether or not r²SCAN would give it a moment.", "Nothing tests how far the two crystals would react in time, or whether this interface could be grown. Other faces, endings or oxygen contents can give very different values."], "caution": "Some of these results are doubtful; see the notes after them.", "substrate": {"formula": "Cr2AlC", "space_group": "P6_3/mmc", "face": "(0001)", "cells_in_the_ending": 1, "outer_planes_before_relaxing": "Cr, C at 1.1 Å, Cr at 2.1 Å", "on_the_relaxed_bare_face": "each element's outermost atom lies at a depth of 0.0 Å for Cr, 1.0 Å for C and 4.2 Å for Al", "bare_work_function_eV": 4.72}, "film": {"formula": "In", "space_group": "I4/mmm", "face": "(101)", "cells_in_the_ending": 1, "outer_planes_before_relaxing": "In, In at 2.7 Å", "note": "The lattice lengths are the unstrained crystal's, and the bare levels the strained film's.", "bare_work_function_eV": 3.98}, "fit": "3 cells of In(101) on 4 of Cr₂AlC(0001), with [13-1] along [11-20], in 27.6 Å² and 47 atoms; the film is strained by −1.4% and −2.0% in the plane and +2.9% along its normal", "values": {"work_of_separation_J_per_m2": 3.06, "shortest_distance_across_A": 2.58, "contact_potential_eV": -0.74}, "standard_errors": {}, "definitions": {"work_of_separation_J_per_m2": "The energy to part the interface into two relaxed slabs, with the film still strained.", "shortest_distance_across_A": "The shortest distance between an atom of the substrate and one of the film.", "contact_potential_eV": "The film's work function less the substrate's, on the bare faces that join."}, "search": ["the learned potential PET-MAD, with D3's dispersion, relaxed 32 placings of 2 pairs of endings, and has a work of separation of 2.90 J/m² for this one", "Cr₂AlC ends, before relaxing and in one cell of its face, in Cr, C at 1.1 Å, Cr at 2.1 Å"], "other_endings": ["in the same DFT with Cr₂AlC ending in Al, Cr at 2.1 Å, which ranks 1.37 J/m² behind: contact potential −0.51 eV and work of separation 1.65 J/m², with a bare work function of 4.49 eV for Cr₂AlC and In–Al nearest across (its joined cell's furthest atom, of In, moved 0.22 Å)"], "bonding": "shortest distance across 2.58 Å (In–Cr, the film's atom first); contacts within 1.17 times their covalent radii and 0.7 Å of both atoms' shortest: In–Cr 32.6 per nm² at 2.58–3.27 Å", "structure": {"cell_A": [[5.648, 0.0, 0.0], [-2.824, 4.892, 0.0], [0.0, 0.0, 38.4]], "symbols": "Al Cr C Cr Al Cr C Cr Al Cr C Cr Al Cr C Cr Al Cr C Cr Al Cr C Cr Al Cr C Cr Al Cr C Cr In In In In In In In In In In In In In In In", "substrate_atoms": 32, "positions_from_the_learned_potential_A": [[-0.0, 1.64, 7.18], [1.41, 0.82, 9.35], [-0.0, 0.0, 10.41], [0.0, 1.63, 11.49], [1.41, 0.82, 13.59], [0.0, 1.63, 15.69], [2.83, 4.88, 16.79], [1.44, 0.77, 17.85], [-1.42, 4.08, 7.18], [-0.0, 3.26, 9.35], [-1.41, 2.45, 10.41], [-1.41, 4.08, 11.49], [-0.0, 3.26, 13.59], [-1.41, 4.07, 15.69], [4.22, 2.47, 16.78], [-0.0, 3.27, 17.87], [2.82, 1.64, 7.18], [4.24, 0.82, 9.35], [2.82, 0.0, 10.41], [2.83, 1.63, 11.49], [4.23, 0.81, 13.59], [2.82, 1.63, 15.69], [0.03, 4.89, 16.76], [4.26, 0.85, 17.82], [1.41, 4.08, 7.18], [2.82, 3.26, 9.35], [1.41, 2.45, 10.41], [1.41, 4.08, 11.49], [2.82, 3.26, 13.59], [1.41, 4.07, 15.69], [1.39, 2.42, 16.78], [2.78, 3.25, 17.81], [0.59, 1.98, 31.22], [4.34, 1.99, 28.47], [5.27, 0.39, 25.74], [0.78, 1.66, 23.04], [-1.88, 3.47, 20.18], [3.41, 3.61, 31.22], [1.51, 3.62, 28.47], [2.44, 2.02, 25.74], [3.58, 3.29, 23.05], [3.54, 0.05, 20.17], [3.41, 0.35, 31.22], [1.51, 0.36, 28.47], [-0.38, 3.65, 25.74], [3.61, 0.05, 23.06], [0.71, 1.82, 20.14]], "relaxed_positions_A": [[-0.0, 1.64, 7.18], [1.41, 0.82, 9.35], [-0.0, 0.0, 10.41], [0.0, 1.63, 11.49], [1.41, 0.82, 13.57], [0.0, 1.63, 15.66], [2.83, 4.89, 16.74], [1.44, 0.79, 17.77], [-1.42, 4.08, 7.18], [-0.0, 3.26, 9.35], [-1.41, 2.45, 10.41], [-1.41, 4.08, 11.49], [0.0, 3.26, 13.57], [-1.41, 4.08, 15.65], [4.23, 2.46, 16.74], [-0.0, 3.27, 17.79], [2.82, 1.64, 7.18], [4.24, 0.82, 9.35], [2.82, 0.0, 10.41], [2.83, 1.63, 11.49], [4.24, 0.82, 13.57], [2.82, 1.63, 15.65], [0.02, 4.89, 16.73], [4.26, 0.84, 17.75], [1.41, 4.08, 7.18], [2.82, 3.26, 9.35], [1.41, 2.45, 10.41], [1.41, 4.08, 11.49], [2.83, 3.26, 13.57], [1.41, 4.08, 15.65], [1.4, 2.43, 16.73], [2.79, 3.25, 17.74], [0.71, 1.76, 31.27], [4.47, 1.77, 28.51], [5.4, 0.16, 25.78], [0.76, 1.71, 23.03], [-1.92, 3.48, 20.13], [3.54, 3.39, 31.27], [1.64, 3.4, 28.51], [2.57, 1.79, 25.78], [3.57, 3.34, 23.07], [3.5, 0.07, 20.11], [3.54, 0.13, 31.27], [1.64, 0.14, 28.51], [-0.25, 3.42, 25.78], [3.59, 0.09, 23.06], [0.68, 1.82, 20.08]], "largest_force_eV_per_A": 0.045}, "notes_on_the_results": {"warnings": ["The joined cell has rearranged, moving an atom of In in In by 2.1 Å, and another search could end elsewhere.", "The calculated cell of In differs in shape from its measured one by over 5%, so the fit and the strains may not be the real crystal's."]}, "run_times": ["structure search with the learned potential PET-MAD and D3 (47 atoms): 71 s on 16 vCPUs (AMD EPYC).", "r²SCAN+rVV10 relaxation of a slab in our DFT code, 5 runs (15 to 47 atoms): 47 to 131 s each on 16 vCPUs (Intel Xeon).", "r²SCAN+rVV10 single point of a slab in our DFT code, 5 runs (15 to 47 atoms): 14 to 95 s each on 16 vCPUs (AMD EPYC, Intel Xeon)."]}